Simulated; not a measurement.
{"material": "amorphous SiO₂/largely crystalline HfO₂ with an oxide layer of 75% Ta and 25% Al", "family": "dipole layers between amorphous silica and largely crystalline hafnia", "design": {"dopant": "Al", "codopant": "Ta", "share": 75}, "added_cations_1e14_per_cm2": {"Al": 1.81, "Ta": 5.44}, "method": "Learned potentials made this structure. NEP89 quenched the two films, and PET-MAD relaxed them, and then, with every mass set to 25 u, melted the middle of the stack at 5000 K, held it at 3200 K for 4.5 ps, cooled it to 1400 K in 9 ps and then to 100 K, and relaxed it. r²SCAN at 500 eV (PAW, Γ point, dipole correction) then relaxed it for up to 12 steps, towards 0.12 eV/Å. Atoms tagged 0 stayed where the potentials put them, and those tagged 2 moved as one body. The undoped stacks' and crystalline oxides' values were calculated beforehand in the DFT code, with the same PAW files. A threshold shift is the vacuum step of a blank, which is the same stack with a layer of HfO₂, less this stack's.", "check_against_measurements": "This method missed its check: for six elements, differences between mean shifts were 0.32 V off, where 0.25 was allowed and predicting no change gives 0.44. That supports a large change's direction, and not its size. The other quantities are unchecked. Measured with Al alone, in other stacks: +40 mV for each 10¹⁴/cm² (Suarez-Segovia et al., IEEE Electron Device Letters), and +0.12 V for 0.56 nm of its oxide (Zheng et al., IEEE Transactions on Electron Devices, 2022).", "limits": "There is no silicon channel, gate metal or fixed charge, and the layer was put at the interface by hand. The potentials have no explicit long-range electrostatics. PET-MAD's energies favour large dipoles more than r²SCAN's do, so it probably exaggerates differences between layers. The slab's free faces can set its gap. The melt's height is fixed by an assumed volume for each oxide, which the added thickness mostly repeats.", "note": "This is one small glass. Its step scatters from glass to glass by 0.6 to 1.2 V, depending on the layer, so only the mean of many is a prediction. A state's shares are as the DFT code divides it among the atoms, and another division would give other shares.", "zero_of_the_shifts": "The blank only adds HfO₂ to HfO₂, which should shift nothing, yet its vacuum step lies 0.26 ± 0.05 V from that of the stack with no layer, for an unknown cause. So the zero of these shifts is unsure by about that much, and those from the blank were mostly more negative than the measured ones.", "threshold_shift_of_all_cells_V": {"mean": 0.017, "standard_error": 0.079, "cells": 126, "mean_from_the_stack_with_no_layer": 0.278}, "r2SCAN": {"vacuum_step_hafnia_less_silica_eV": -0.976, "slab_gap_eV": 3.773, "highest_filled_state_shares": {"O": 0.95, "Si": 0.0, "Hf": 0.04, "Ta": 0.0, "Al": 0.01}, "lowest_empty_state_shares": {"O": 0.43, "Si": 0.0, "Hf": 0.28, "Ta": 0.29, "Al": 0.0}, "threshold_shift_V": 0.092, "largest_force_left_eV_per_angstrom": 0.111, "dopants": {"Al": {"effective_coordination_number": 4.84, "oxygen_bond_angstrom": 1.88, "share_of_its_oxygens_on_Si": 0.0, "share_of_its_oxygens_on_Hf": 0.91}, "Ta": {"effective_coordination_number": 4.56, "oxygen_bond_angstrom": 1.902, "share_of_its_oxygens_on_Si": 0.09, "share_of_its_oxygens_on_Hf": 0.59}}, "Si_O_Si_bridges": 47, "oxygens_on_one_Si": 2, "O_O_bonds": 0}, "structure_from_the_learned_potentials": {"cell_angstrom": [10.5, 10.5, 29.0], "elements": "O Si O O O O Si O O O Si O O Si O O Si Si Si O O Si O O O Si Si O Si O O O Si O O Si Si O O Si O Si O Si O O O O Si Si O O Si O O Si O O Si O O O O O O O Si O O O Si O O O Hf O O O O O Hf O O Hf O O Hf O O O Hf O O O Hf O O O Hf O Hf O O O O O O O O O O O Hf O O Hf Hf Hf O O Hf O O Hf Hf Hf Hf Hf Hf Hf O O O Hf Hf Hf O O O O O O Hf O Ta Ta O Al O O O O O O O O O O O O Ta O O Al O O Ta Ta O Ta", "tags": "01001000101100110111010010110011010010011000100000010010000101110110111111221222111211221221211221211122211212222211212222212122211111112111121211111111111111111111111111", "positions_angstrom": [[7.891, 5.193, 6.166], [9.26, 2.038, 10.419], [6.822, 0.282, 7.895], [1.609, 0.13, 7.846], [1.97, 1.578, 10.09], [0.536, 1.276, 5.724], [8.693, 3.921, 6.83], [8.406, 7.182, 7.867], [9.738, 7.054, 12.645], [0.491, 7.145, 7.759], [8.807, 4.797, 9.897], [7.828, 1.807, 9.705], [2.058, 3.404, 5.216], [9.74, 7.282, 8.805], [9.802, 6.052, 9.878], [7.118, 8.999, 9.757], [4.563, 2.6, 8.104], [2.502, 7.908, 11.324], [3.409, 5.076, 11.338], [7.316, 5.184, 10.362], [5.439, 8.671, 7.599], [9.975, 8.261, 11.549], [3.94, 5.146, 5.077], [1.858, 6.798, 5.486], [3.161, 5.196, 9.728], [4.308, 0.776, 5.776], [6.076, 6.12, 10.802], [1.072, 8.57, 11.727], [6.03, 9.64, 8.749], [7.02, 7.79, 5.693], [6.078, 9.931, 12.003], [3.947, 1.08, 11.757], [7.302, 1.797, 8.161], [9.865, 8.452, 9.895], [4.41, 7.724, 5.331], [0.564, 7.515, 6.163], [7.157, 8.879, 11.382], [9.622, 7.086, 5.535], [4.414, 2.258, 5.027], [3.23, 2.224, 10.856], [10.003, 2.472, 14.871], [1.221, 1.483, 8.648], [6.127, 2.892, 8.202], [3.434, 6.524, 5.813], [5.011, 5.235, 11.664], [3.928, 3.719, 7.15], [5.436, 10.142, 5.418], [4.317, 1.161, 7.367], [8.194, 6.815, 6.286], [3.628, 3.622, 5.561], [8.135, 2.38, 6.878], [2.662, 6.395, 11.979], [0.884, 2.815, 6.145], [3.536, 6.479, 7.423], [10.201, 1.473, 9.215], [1.424, 10.497, 6.224], [8.848, 4.271, 8.39], [2.868, 0.084, 5.488], [5.616, 8.594, 5.982], [9.459, 3.62, 10.775], [0.703, 9.109, 5.905], [6.678, 7.346, 11.686], [2.924, 3.57, 11.74], [4.819, 10.144, 9.721], [10.112, 3.799, 6.056], [4.171, 2.664, 9.642], [3.679, 6.564, 9.013], [1.507, 2.741, 7.661], [5.243, 6.7, 9.515], [8.651, 9.172, 11.936], [4.598, 10.151, 11.345], [2.772, 7.739, 9.711], [1.982, 2.646, 15.715], [4.82, 8.616, 15.522], [10.09, 0.573, 22.444], [8.342, 9.957, 22.157], [9.961, 8.595, 20.189], [6.59, 9.635, 23.969], [8.341, 7.233, 21.965], [8.337, 1.983, 21.957], [8.36, 1.905, 19.667], [10.28, 0.22, 16.675], [10.296, 0.773, 20.215], [4.839, 8.487, 23.546], [10.129, 6.069, 20.329], [4.686, 0.472, 18.434], [1.338, 8.489, 23.549], [1.338, 4.71, 22.159], [1.301, 3.68, 18.252], [4.839, 9.958, 22.154], [8.338, 3.234, 23.543], [6.584, 1.012, 20.366], [8.34, 4.708, 22.157], [1.162, 6.221, 18.303], [8.29, 7.414, 19.783], [3.09, 1.942, 23.913], [3.094, 7.193, 23.922], [4.253, 1.091, 15.91], [6.589, 5.822, 22.448], [6.45, 5.992, 20.264], [1.251, 7.497, 19.953], [6.836, 10.4, 16.559], [4.837, 4.71, 22.158], [6.586, 7.194, 23.917], [6.588, 1.942, 23.911], [3.16, 3.376, 20.108], [10.033, 3.364, 20.182], [4.835, 7.234, 21.962], [3.058, 8.61, 20.207], [4.837, 1.983, 21.957], [10.085, 1.941, 23.916], [1.338, 9.958, 22.156], [3.088, 0.573, 22.442], [1.336, 7.236, 21.967], [3.053, 6.099, 20.199], [8.657, 9.615, 16.199], [8.34, 8.486, 23.548], [0.6, 7.6, 16.714], [3.088, 9.635, 23.97], [1.335, 1.986, 21.959], [4.838, 3.234, 23.543], [10.091, 9.633, 23.973], [10.086, 7.191, 23.925], [10.033, 4.721, 18.72], [10.088, 5.824, 22.451], [1.353, 2.287, 19.918], [1.337, 3.236, 23.545], [6.591, 0.571, 22.441], [3.088, 5.824, 22.45], [2.888, 10.08, 18.86], [9.272, 8.35, 17.78], [3.044, 0.866, 20.374], [4.224, 8.555, 17.897], [0.312, 2.084, 16.742], [4.912, 7.488, 19.824], [4.957, 2.093, 19.765], [6.588, 4.382, 23.971], [6.616, 8.454, 19.59], [7.792, 7.998, 15.172], [7.899, 5.456, 14.166], [10.256, 8.49, 15.155], [10.088, 4.382, 23.973], [3.023, 4.762, 18.629], [3.087, 4.382, 23.973], [4.229, 6.957, 16.376], [6.474, 4.514, 15.002], [3.343, 4.988, 16.556], [9.996, 9.878, 18.893], [5.328, 6.088, 15.124], [8.428, 0.204, 14.445], [9.296, 2.96, 17.82], [1.632, 1.139, 18.24], [10.061, 6.058, 15.917], [7.268, 2.897, 14.088], [4.953, 6.078, 18.195], [3.644, 8.939, 11.84], [4.264, 3.099, 17.941], [9.311, 1.428, 11.918], [2.465, 7.406, 16.016], [8.516, 0.306, 18.543], [9.096, 6.918, 14.479], [4.804, 3.553, 14.661], [6.707, 4.411, 16.796], [6.616, 4.967, 18.601], [8.253, 5.75, 18.517], [6.628, 3.317, 19.339], [3.722, 3.026, 16.08], [8.74, 1.818, 13.734], [1.184, 8.971, 18.374], [5.083, 10.108, 16.665]]}, "structure_after_r2SCAN": {"cell_angstrom": [10.5, 10.5, 29.0], "elements": "O Si O O O O Si O O O Si O O Si O O Si Si Si O O Si O O O Si Si O Si O O O Si O O Si Si O O Si O Si O Si O O O O Si Si O O Si O O Si O O Si O O O O O O O Si O O O Si O O O Hf O O O O O Hf O O Hf O O Hf O O O Hf O O O Hf O O O Hf O Hf O O O O O O O O O O O Hf O O Hf Hf Hf O O Hf O O Hf Hf Hf Hf Hf Hf Hf O O O Hf Hf Hf O O O O O O Hf O Ta Ta O Al O O O O O O O O O O O O Ta O O Al O O Ta Ta O Ta", "tags": "01001000101100110111010010110011010010011000100000010010000101110110111111221222111211221221211221211122211212222211212222212122211111112111121211111111111111111111111111", "positions_angstrom": [[7.891, 5.193, 6.166], [9.292, 2.006, 10.33], [6.822, 0.282, 7.895], [1.609, 0.13, 7.846], [1.92, 1.579, 10.111], [0.536, 1.276, 5.724], [8.693, 3.921, 6.83], [8.406, 7.182, 7.867], [9.76, 6.884, 12.381], [0.491, 7.145, 7.759], [8.818, 4.779, 9.902], [7.82, 1.803, 9.704], [2.058, 3.404, 5.216], [9.74, 7.282, 8.805], [9.805, 6.041, 9.854], [7.105, 8.97, 9.751], [4.563, 2.6, 8.104], [2.508, 7.91, 11.323], [3.388, 5.063, 11.324], [7.326, 5.16, 10.368], [5.439, 8.671, 7.599], [9.987, 8.223, 11.483], [3.94, 5.146, 5.077], [1.858, 6.798, 5.486], [3.125, 5.194, 9.718], [4.308, 0.776, 5.776], [6.065, 6.079, 10.781], [1.071, 8.567, 11.712], [6.03, 9.64, 8.749], [7.02, 7.79, 5.693], [6.087, 9.911, 12.001], [3.943, 1.083, 11.749], [7.302, 1.797, 8.161], [9.884, 8.48, 9.848], [4.41, 7.724, 5.331], [0.564, 7.515, 6.163], [7.135, 8.826, 11.373], [9.622, 7.086, 5.535], [4.414, 2.258, 5.027], [3.203, 2.219, 10.858], [10.235, 2.124, 14.614], [1.221, 1.483, 8.648], [6.127, 2.892, 8.202], [3.434, 6.524, 5.813], [4.998, 5.176, 11.619], [3.928, 3.719, 7.15], [5.436, 10.142, 5.418], [4.317, 1.161, 7.367], [8.194, 6.815, 6.286], [3.628, 3.622, 5.561], [8.135, 2.38, 6.878], [2.676, 6.397, 11.977], [0.884, 2.815, 6.145], [3.536, 6.479, 7.423], [10.168, 1.494, 9.071], [1.424, 10.497, 6.224], [8.848, 4.271, 8.39], [2.868, 0.084, 5.488], [5.616, 8.594, 5.982], [9.463, 3.572, 10.762], [0.703, 9.109, 5.905], [6.629, 7.31, 11.677], [2.883, 3.567, 11.731], [4.825, 10.151, 9.724], [10.112, 3.799, 6.056], [4.134, 2.651, 9.631], [3.668, 6.553, 9.01], [1.507, 2.741, 7.661], [5.239, 6.658, 9.494], [8.64, 9.074, 11.908], [4.604, 10.154, 11.348], [2.783, 7.741, 9.711], [2.243, 2.116, 15.244], [5.033, 8.153, 15.027], [10.372, -0.013, 21.983], [8.625, 9.371, 21.696], [10.281, 8.05, 19.8], [6.873, 9.049, 23.507], [8.623, 6.648, 21.504], [8.62, 1.398, 21.496], [8.632, 1.313, 19.201], [10.594, -0.324, 16.424], [10.57, 0.218, 19.726], [5.122, 7.902, 23.085], [10.41, 5.51, 19.874], [4.934, -0.026, 17.929], [1.621, 7.903, 23.088], [1.621, 4.125, 21.698], [1.552, 3.126, 17.791], [5.121, 9.372, 21.693], [8.621, 2.649, 23.082], [6.848, 0.452, 19.885], [8.622, 4.123, 21.696], [1.43, 5.669, 17.858], [8.612, 6.874, 19.327], [3.373, 1.356, 23.452], [3.376, 6.608, 23.461], [4.531, 0.664, 15.366], [6.872, 5.236, 21.987], [6.704, 5.406, 19.798], [1.555, 6.94, 19.51], [7.034, 10.004, 16.128], [5.12, 4.124, 21.697], [6.868, 6.608, 23.455], [6.871, 1.357, 23.45], [3.432, 2.828, 19.639], [10.327, 2.809, 19.77], [5.118, 6.649, 21.501], [3.366, 8.046, 19.755], [5.12, 1.398, 21.496], [10.368, 1.355, 23.455], [1.621, 9.373, 21.695], [3.371, -0.013, 21.981], [1.618, 6.651, 21.506], [3.327, 5.532, 19.746], [8.862, 9.173, 16.013], [8.623, 7.901, 23.087], [0.849, 7.076, 16.3], [3.37, 9.049, 23.508], [1.618, 1.4, 21.498], [5.12, 2.649, 23.082], [10.373, 9.048, 23.511], [10.369, 6.606, 23.464], [10.296, 4.155, 18.307], [10.371, 5.239, 21.99], [1.653, 1.742, 19.48], [1.62, 2.651, 23.084], [6.874, -0.014, 21.98], [3.37, 5.239, 21.989], [3.188, 9.529, 18.419], [9.559, 7.759, 17.449], [3.34, 0.298, 19.928], [4.522, 8.05, 17.416], [0.63, 1.549, 16.371], [5.208, 6.931, 19.386], [5.233, 1.551, 19.286], [6.871, 3.797, 23.51], [6.913, 7.886, 19.186], [7.946, 7.513, 15.06], [8.084, 5.027, 13.731], [10.417, 8.04, 14.848], [10.371, 3.796, 23.512], [3.287, 4.233, 18.157], [3.37, 3.797, 23.512], [4.453, 6.506, 15.947], [6.679, 4.069, 14.583], [3.568, 4.518, 16.102], [10.314, 9.322, 18.482], [5.568, 5.656, 14.712], [8.788, -0.231, 14.266], [9.554, 2.336, 17.451], [1.992, 0.616, 17.808], [10.281, 5.566, 15.499], [7.454, 2.401, 13.822], [5.202, 5.57, 17.738], [3.642, 8.948, 11.838], [4.516, 2.596, 17.456], [9.529, 1.215, 11.704], [2.69, 6.94, 15.561], [8.748, -0.355, 18.101], [9.216, 6.509, 14.204], [4.998, 3.162, 14.158], [6.919, 3.918, 16.367], [6.884, 4.425, 18.165], [8.53, 5.18, 18.078], [6.902, 2.76, 18.867], [3.965, 2.565, 15.588], [8.974, 1.396, 13.536], [1.481, 8.427, 17.957], [5.295, 9.658, 16.135]]}, "run_times": ["melt and quench of 2 cells with the learned potential PET-MAD, 64 runs (170 atoms): 2,696 to 5,265 s each on 4 vCPUs (AMD EPYC, Intel Xeon).", "r²SCAN relaxation, 128 runs (170 atoms): 122 to 1,030 s each on 16 vCPUs (AMD EPYC, Intel Xeon).", "HSE06 single point, 4 runs (170 atoms): 577 to 1,175 s each on 16 vCPUs (Intel Xeon)."]}